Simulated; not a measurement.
{"formula": "TiO2", "space_group": "P4_2/mnm", "property": "point defect", "of": {"defect": "B on Ti's site"}, "method": {"name": "r²SCAN supercell at one k-point, searched from several starting structures in PBEsol, corrected for its size, and set against HSE06's band edges, with the energies of the states that are stable or nearly so from a larger supercell of 192 atoms", "program": "VASP 6.6.1, with our DFT code for the band edges and the permittivity, and pydefect 0.10.1 for the correction", "known_error": "This sort of defect wasn't checked systematically, but donors' levels deeper than 0.1 eV were 0.4 eV from measured ones on average, and anion vacancies' 0.6 eV; formation energies were 0.5 eV off for Schottky and Frenkel pairs, nearly all in halides, and a like calculation of neutral oxygen vacancies was 0.8 eV off; those tests had no larger supercell."}, "notes": ["Charges from +3 to −1 were calculated, in a supercell of 78 atoms whose images lie 9.7 Å apart. There, at one mean-value k-point, away from Γ, VASP relaxed 25 defect structures with PBEsol, and then, with r²SCAN, the best at each charge that the defect held. A relaxation stops, often at its first step in the second functional, once it is predicted to gain under 4 meV more in the first or 8 meV in the second, and that gain is counted. One that runs out of steps may have up to 50 meV left. The size correction (after Kumagai and Oba) uses a static permittivity of over 200.", "This B has no valence electron left to give once the defect's charge is −1, so at +3 the further holes are on the host's atoms. Only the nearest neighbours are listed, so longer bonds may be left out. In such a compound of Ti, HSE06's gap may be too wide as well as too narrow, and the levels' depths err with it. The edges' error also passes into the formation energies of charged states, and of those with a shallow or localised carrier.", "The remaining notes are on the crystal's structure and ground state.", "A real form can lie above another if it is made at high pressure or temperature. DFT can also misrank two forms, as r²SCAN puts rutile above anatase, and hcp Co above bcc.", "The gap in r²SCAN is typically 20 to 30% too narrow, by our tests."], "caution": "Some of these results are doubtful; see the notes after them.", "structure": {"cell": {"a": 4.597, "c": 2.954}, "sites": [["Ti", "2a", 0, 0, 0], ["O", "4f", 0.3046, 0.3046, 0]], "relaxed_in": "r²SCAN", "starting_structure": "a measured one from the Crystallography Open Database"}, "values": {"host_band_gap_eV": 3.38, "stable_charges": [3, -1], "further_charges_may_be_stable": true, "transition_levels": [{"charges": "+3/-1", "above_valence_band_eV": 0.75, "below_conduction_band_eV": 2.63}], "formation_energy_with_fermi_level_at_valence_band_top_eV": {"+3": 0.09, "+2": 0.9, "+1": 2.46, "-1": 3.09}, "formation_energy_with_fermi_level_in_mid_gap_eV": 1.4, "growth_for_these_energies": {"favours_the_defect": "most", "chemical_potentials_from_elements_at_0_K_eV": {"B": -4.71, "Ti": -7.74}, "in_equilibrium_with": ["O₂ gas at 1000 K and 1 bar", "solid B₂O₃ from the Materials Project"]}}, "ground_state": {"method": "r²SCAN", "program": "our DFT code", "energy_above_hull_meV_per_atom": 14, "magnetic_order": "none"}, "notes_on_the_results": {"notes": ["Aligned by the mean electrostatic potential, HSE06's valence-band top lies 0.62 eV below r²SCAN's, and its conduction-band bottom 0.57 eV above r²SCAN's, whose gap is 2.19 eV with the supercell's settings. Unless it is said below, a deep level stays put while those edges move, so its depth changes by that edge's shift.", "With r²SCAN, VASP also relaxed the states that are stable or nearly so in a larger supercell, of 192 atoms whose images lie 13.0 Å apart, and corrected them likewise. That changed their energies by +0.25 eV at +3, +0.05 eV at +2, +0.08 eV at +1 and −0.02 eV at −1. The results include those changes, while the structures and any other state's energy are the first cell's. Counting from the valence-band top, the first cell alone gave (+3/−1) at 0.82 eV.", "The level (+3/−1) takes more than one electron at once (negative U), and there the charge +2 lies 0.06 eV higher, +1 lies 0.87 eV higher and 0 lies 0.74 eV higher with its hole self-trapped (and its self-interaction taken out).", "At a charge of −1, it has 3 O at 1.38 to 1.40 Å, where Ti had 6 O at 1.95 to 1.98 Å (of which 3 O are now 2.88 to 2.92 Å away), and lies 1.1 Å off the site. At a charge of +3, it has 4 O at 1.41 to 1.84 Å, where Ti had 6 O at 1.95 to 1.98 Å (of which 2 O are now 2.57 to 2.63 Å away), and lies 0.9 Å off the site, and one O atom has moved 1.8 Å off its site, and two O have formed a bond of 1.41 Å.", "These further numbers aren't settled. The distortion that traps the hole costs 0.98 eV, so that its light would peak at 2.38 eV.", "With the Fermi level at the valence-band top, the formation energy is 3.08 eV at a charge of 0. By these runs that charge is never stable.", "O₂ is taken as no richer than at 1000 K and 1 bar, and all else is at 0 K. With the Fermi level less than 0.29 eV below the conduction-band bottom its energy is below zero, so it would form until it had pushed the Fermi level back.", "The functionals r²SCAN, HSE06 and DD-RSH-CAM agree that this defect can turn positive (a donor level) or negative (an acceptor level), but not on its charges: in r²SCAN and HSE06 it is stable at a charge of +3 and −1; in DD-RSH-CAM at +3, +2 and −1. A level counts here however deep it is, and needn't dope the crystal. Further charges may be stable in r²SCAN and HSE06. The one level that can be compared is (+3/−1): r²SCAN and HSE06 put it 22% and 28% of the way up their gaps, and differ by 6% of the gap. These results aren't independent: each hybrid starts from r²SCAN's structures and spins and tries no other charge, and r²SCAN takes HSE06's band edges.", "Across a series of dopants on Ti's site in this crystal, r²SCAN, HSE06 and DD-RSH-CAM mostly agree on the trend of the levels that all three give as values. Among 10 dopants, 41 pairs of those levels have the same charges and lie at least 5% of the gap apart in some functional, and all three put 37 of these pairs in the same order. That leaves out any level that one of them doesn't settle, on which they may agree less. On whether a dopant can turn positive, negative, both or neither anywhere in the gap, they agree for 12 of the 13 whose stable charges all three give.", "The remaining notes are on the crystal's structure and ground state.", "The crystal lies 14 meV per atom above another structure of this formula, a measured one (COD 7206075) in space group I4_1/amd."]}, "run_times": {"this_property": ["Our DFT code, r²SCAN single point (6 atoms, 144 k-points): 5 s on 4 vCPUs (AMD EPYC).", "Our DFT code, HSE06 single point with band energies (6 atoms, 200 k-points, bands at 3 k-points): 17 s on 16 vCPUs (AMD EPYC).", "Our DFT code, r²SCAN single point with band energies (6 atoms, 490 k-points, bands at 4 k-points): 9 s on 4 vCPUs (Intel Xeon).", "Our DFT code, r²SCAN DFPT Γ-point phonons, permittivity and Born charges with their ground state (6 atoms, 216 k-points, further k-points of its own for the field's response): 23 s on 4 vCPUs (AMD EPYC).", "Our DFT code, r²SCAN DFPT Γ-point phonons with their ground state (6 atoms, 882 k-points): 14 s on 16 vCPUs (AMD EPYC).", "pydefect, finite-size charge corrections, 40 runs: 1 to 3 s each on 4 vCPUs, summing to 90 s.", "Its runs, timed or not, include those on the perfect crystal, and any on an element, but not those behind its hull of competing phases."]}}